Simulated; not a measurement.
{"formula": "Hf3Ni2Cu", "space_group": "Cmmm", "property": "Bader charges", "method": {"name": "r²SCAN, with Bader's analysis of the density", "program": "our DFT code", "known_error": "In our tests on over 100 crystals, our DFT code's and VASP's mean charges of an element differed by 0.01 e in the median, and by about 0.3 e at most, in perchlorates, where our DFT code's match a calculation with all the electrons."}, "notes": ["A Bader charge is not an oxidation state: in a salt it's usually smaller, and in an alloy it also counts how the atoms share the space.", "Our own script averages the atoms' charges, and gives any maximum of the density on a bond between two like atoms of a non-metal or metalloid to those atoms.", "Electrons between the atoms, as in an electride, count as an atom's unless the density has a maximum there.", "The values leave out spin–orbit coupling."], "values": {"mean_charges_e": {"Hf": 1.37, "Ni": -1.45, "Cu": -1.21}, "mean_basin_volumes_Å3": {"Hf": 14.5, "Ni": 17.8, "Cu": 17.1}}, "structure": {"cell": {"a": 4.493, "b": 13.487, "c": 3.178}, "sites": [["Hf", "2a", 0, 0, 0], ["Hf", "4i", 0, 0.3303, 0], ["Ni", "4j", 0, 0.1618, 0.5], ["Cu", "2c", 0.5, 0, 0.5]], "relaxed_in": "r²SCAN", "starting_structure": "a calculated one from the Alexandria database"}, "ground_state": {"method": "r²SCAN", "program": "our DFT code", "energy_above_hull_meV_per_atom": 106, "magnetic_order": "none"}, "run_times": {"this_property": ["Our DFT code, r²SCAN single point with Bader charges (6 atoms, 936 k-points): 35 s on 4 vCPUs (AMD EPYC)."]}}